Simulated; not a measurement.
{"formula": "Cs2SrBr2Cl2", "space_group": "I4/mmm", "property": "refractive index and optical absorption", "method": {"name": "r²SCAN+rVV10 by independent particles, moved to HSE06's gap, without excitons, local fields, phonons or spin–orbit coupling", "program": "dft", "known_error": "In our tests on 54 crystals with direct gaps over 1.2 eV, it missed the refractive index measured below the gap by 3% on average, while Abbe numbers were about a quarter too high, and absorption near the edge was often only half the measured."}, "notes": ["The onsets rest on HSE06's gap, which is too narrow in such halides, and leave out excitons, which lower a real edge and so take back part of that error. In our tests on five, that gap lay from 1.5 eV under the measured edge of absorption to 0.3 above it.", "The remaining notes are on the crystal's structure and ground state.", "The gap of a halide in r²SCAN+rVV10 is typically 25 to 35% too narrow, by our tests."], "caution": "Some of these results are doubtful; see the notes after them.", "structure": {"cell": {"a": 5.58, "c": 18.066}, "sites": [["Cs", "4e", 0, 0, 0.362], ["Sr", "2a", 0, 0, 0], ["Br", "4e", 0, 0, 0.1664], ["Cl", "4c", 0, 0.5, 0]], "relaxed_in": "r²SCAN+rVV10", "starting_structure": "a calculated one, made by putting other elements into a structure from the Materials Project or the Crystallography Open Database and relaxing it with the learned potential PET-OMat"}, "values": {"refractive_index_at_long_wavelengths": 1.63, "electronic_permittivity": 2.66, "refractive_index_at_589_nm": 1.65, "refractive_index_at_589_nm_by_polarisation": {"across c": 1.65, "along c": 1.66}, "birefringence_at_long_wavelengths": 0.016, "birefringence_at_589_nm": 0.017, "abbe_number": 40, "onset_of_direct_absorption_at_1_per_μm_eV": 5.81, "onset_above_band_gap_eV": 0.06, "onset_of_direct_absorption_at_10_per_μm_eV": 6.6, "direct_absorption_at_589_nm_per_μm": 0, "efficiency_of_an_ideal_solar_cell_0.5_μm_thick_by_direct_absorption_percent": 0.0}, "ground_state": {"method": "r²SCAN+rVV10", "program": "dft", "energy_above_hull_meV_per_atom": 29, "magnetic_order": "none"}, "notes_on_the_results": {"notes": ["Every transition is moved up by 0.63 eV, which makes the least direct gap 5.78 eV, as in HSE06. The band gap in HSE06 is 5.75 eV, and without phonons nothing is absorbed between the two.", "The transition across r²SCAN+rVV10's least direct gap, at Γ, is allowed: its Kane energy 2|p|²/m is 3.61 eV, as a mean over polarisations (5.4 across c and 0.00 along c). That is summed over the 2 transitions within about 0.03 eV of the lowest. Another strong transition lies only 0.04 eV higher, and isn't counted.", "The polarisations' onsets lie close together: their spread, from where one reaches 1 per μm to where all do, is 0.04 eV.", "Up to 13 eV, the mean ε₂, smoothed by 0.1 eV, has peaks of 3.3 at 7.3 eV, 3.7 at 8.4 eV and 3.3 at 9.8 eV.", "Spin–orbit coupling, which is left out, narrows the least direct gap by 0.16 eV, and may move the onsets by as much."]}, "run_times": {"this_property": ["HSE06 single point with band energies (7 atoms, 25 k-points, bands at 4 k-points): 8 s on 16 vCPUs (Intel Xeon).", "r²SCAN+rVV10 single point with independent-particle optics (7 atoms, 75 k-points, 81 bands, k·p interpolation between the k-points): 33 s on 4 vCPUs (Intel Xeon).", "r²SCAN+rVV10 single point with independent-particle optics (7 atoms, 75 k-points, 1 k-point for the optics, 31 empty bands): 24 s on 4 vCPUs (Intel Xeon).", "Together these used 5.9 vCPU-minutes."]}}